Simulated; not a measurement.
{"material": "amorphous CaO on GaN", "family": "amorphous insulators on GaN and silicon carbide", "design": {"channel": "GaN", "host": "Ca", "guest": null, "share": 0.5, "nitrogen": 0}, "what": "one periodic stack of amorphous CaO and GaN(0001), with two interfaces", "formula": "Ca59Ga120H18N120O68", "method": "Quenched from the melt with the learned potential PET-MAD, and partly relaxed in r²SCAN with the channel's inner planes held. The barriers use this stack's line-up, HSE06 edges for the channel, and dielectric-dependent PBE0 edges for the vibrating glass. The channel is two mirrored halves, whose backs are capped with hydrogen and face each other across a gap.", "check_against_measurements": {"summary": "Barriers for holes were compared with 18 photoemission values from three groups, mostly of simple oxides on GaN. A change of insulator within one group's values was 0.63 eV off, against 1.03 eV for predicting no change, but among the metal oxides alone it was hardly better than predicting no change. Barriers for electrons failed the same check (1.6 eV off, no better than no change), and oxynitrides, the interface's own dipole and the other properties are unchecked.", "properties": {"barrier for holes": {"bar": "missed, with an error in a change of 0.63 eV, where 0.5 was allowed and predicting no change gives 1.03", "least_change_taken_as_resolved": "0.65 eV"}}, "failed": {"barrier for electrons": "an error in a change of 1.63 eV, against a bar of 0.50 and 1.60 for predicting no change"}}, "known_limit": "Against 12 measured cases on GaN and SiC, ten of this method's conduction edges were within about 0.8 eV, as often high as low. MgO's was about 3 eV too low, and that of an oxide of Al and Ti 1.5 eV too high. So a change in the barrier for electrons between insulators was no better than predicting none.", "caveats": ["By our own rule, a cell is partly crystallised if its cations' strongest Bragg peak is over half a perfect crystal's. Glassy ones have 0.15 to 0.4 of it, and some lie between.", "The hybrid's gaps of these glasses can miss those of real films by about 2 eV either way. Silica's is 9.9 eV against a measured 8.9 (Afanas'ev and Stesmans, 2000), and MgO's barriers on GaN are 2.3 eV for holes and 0.1 for electrons, against a measured 1.2 and 2.8 (Supardan and colleagues, 2019)."], "caution": "Some of these results are doubtful; see the notes after them.", "quench_ps": 13.8, "partly_crystallised": false, "strongest_bragg_peak_of_the_cations": 0.366, "barriers_ev": {"electrons": 1.641, "holes": -0.027}, "r2scan_gap_at_one_k_point_ev": 1.058, "largest_force_left_ev_angstrom": 0.081, "structure_from_learned_potential": {"lattice_angstrom": [[9.567, 5.524, 0.0], [-9.567, 5.524, 0.0], [0.0, 0.0, 54.712]], "sites_fractional": [["Ga", 0.0006, 0.4981, 0.5068], ["Ga", 0.1748, 0.8427, 0.5148], ["Ga", 0.9876, 0.9843, 0.5146], ["Ga", 0.1784, 0.3252, 0.5146], ["Ga", 0.3181, 0.6492, 0.5151], ["Ga", 0.3331, 0.1664, 0.5067], ["Ga", 0.5074, 0.512, 0.5151], ["Ga", 0.6668, 0.831, 0.5059], ["Ga", 0.5098, 0.99, 0.5157], ["Ga", 0.655, 0.3213, 0.5153], ["Ga", 0.8414, 0.6581, 0.5145], ["Ga", 0.8418, 0.1764, 0.5149], ["N", 0.1657, 0.671, 0.5011], ["N", 0.3467, 0.003, 0.5016], ["N", 0.1576, 0.1511, 0.5005], ["N", 0.3361, 0.4962, 0.5016], ["N", 0.4906, 0.8176, 0.5012], ["N", 0.4993, 0.3396, 0.5015], ["N", 0.6782, 0.6677, 0.5008], ["N", 0.8322, 0.0043, 0.5011], ["N", 0.6684, 0.1623, 0.5024], ["N", 0.8256, 0.4848, 0.5007], ["N", 0.0026, 0.8282, 0.5016], ["N", 0.0131, 0.335, 0.5013], ["Ga", 0.1684, 0.6691, 0.4651], ["Ga", 0.3351, 0.9986, 0.4653], ["Ga", 0.1639, 0.1648, 0.4648], ["Ga", 0.3339, 0.4997, 0.4661], ["Ga", 0.4966, 0.8315, 0.4651], ["Ga", 0.5019, 0.3362, 0.4652], ["Ga", 0.668, 0.6646, 0.4649], ["Ga", 0.8354, 0.0028, 0.465], ["Ga", 0.6668, 0.1661, 0.4665], ["Ga", 0.8307, 0.4981, 0.465], ["Ga", 0.0005, 0.8328, 0.4661], ["Ga", 0.0017, 0.3318, 0.4651], ["N", 0.0, 0.5, 0.4537], ["N", 0.1667, 0.8333, 0.4537], ["N", 0.0, 0.0, 0.4537], ["N", 0.1667, 0.3333, 0.4537], ["N", 0.3333, 0.6667, 0.4537], ["N", 0.3333, 0.1667, 0.4537], ["N", 0.5, 0.5, 0.4537], ["N", 0.6667, 0.8333, 0.4537], ["N", 0.5, 0.0, 0.4537], ["N", 0.6667, 0.3333, 0.4537], ["N", 0.8333, 0.6667, 0.4537], ["N", 0.8333, 0.1667, 0.4537], ["Ga", 0.0, 0.5, 0.4179], ["Ga", 0.1667, 0.8333, 0.4179], ["Ga", 0.0, 0.0, 0.4179], ["Ga", 0.1667, 0.3333, 0.4179], ["Ga", 0.3333, 0.6667, 0.4179], ["Ga", 0.3333, 0.1667, 0.4179], ["Ga", 0.5, 0.5, 0.4179], ["Ga", 0.6667, 0.8333, 0.4179], ["Ga", 0.5, 0.0, 0.4179], ["Ga", 0.6667, 0.3333, 0.4179], ["Ga", 0.8333, 0.6667, 0.4179], ["Ga", 0.8333, 0.1667, 0.4179], ["N", 0.1667, 0.6667, 0.4062], ["N", 0.3333, 1.0, 0.4062], ["N", 0.1667, 0.1667, 0.4062], ["N", 0.3333, 0.5, 0.4062], ["N", 0.5, 0.8333, 0.4062], ["N", 0.5, 0.3333, 0.4062], ["N", 0.6667, 0.6667, 0.4062], ["N", 0.8333, 1.0, 0.4062], ["N", 0.6667, 0.1667, 0.4062], ["N", 0.8333, 0.5, 0.4062], ["N", 0.0, 0.8333, 0.4062], ["N", 1.0, 0.3333, 0.4062], ["Ga", 0.1667, 0.6667, 0.3704], ["Ga", 0.3333, 1.0, 0.3704], ["Ga", 0.1667, 0.1667, 0.3704], ["Ga", 0.3333, 0.5, 0.3704], ["Ga", 0.5, 0.8333, 0.3704], ["Ga", 0.5, 0.3333, 0.3704], ["Ga", 0.6667, 0.6667, 0.3704], ["Ga", 0.8333, 1.0, 0.3704], ["Ga", 0.6667, 0.1667, 0.3704], ["Ga", 0.8333, 0.5, 0.3704], ["Ga", 0.0, 0.8333, 0.3704], ["Ga", 1.0, 0.3333, 0.3704], ["N", 0.0, 0.5, 0.3587], ["N", 0.1667, 0.8333, 0.3587], ["N", 0.0, 0.0, 0.3587], ["N", 0.1667, 0.3333, 0.3587], ["N", 0.3333, 0.6667, 0.3587], ["N", 0.3333, 0.1667, 0.3587], ["N", 0.5, 0.5, 0.3587], ["N", 0.6667, 0.8333, 0.3587], ["N", 0.5, 0.0, 0.3587], ["N", 0.6667, 0.3333, 0.3587], ["N", 0.8333, 0.6667, 0.3587], ["N", 0.8333, 0.1667, 0.3587], ["Ga", 0.0, 0.5, 0.3229], ["Ga", 0.1667, 0.8333, 0.3229], ["Ga", 0.0, 0.0, 0.3229], ["Ga", 0.1667, 0.3333, 0.3229], ["Ga", 0.3333, 0.6667, 0.3229], ["Ga", 0.3333, 0.1667, 0.3229], ["Ga", 0.5, 0.5, 0.3229], ["Ga", 0.6667, 0.8333, 0.3229], ["Ga", 0.5, 0.0, 0.3229], ["Ga", 0.6667, 0.3333, 0.3229], ["Ga", 0.8333, 0.6667, 0.3229], ["Ga", 0.8333, 0.1667, 0.3229], ["N", 0.1667, 0.6667, 0.3112], ["N", 0.3333, 1.0, 0.3112], ["N", 0.1667, 0.1667, 0.3112], ["N", 0.3333, 0.5, 0.3112], ["N", 0.5, 0.8333, 0.3112], ["N", 0.5, 0.3333, 0.3112], ["N", 0.6667, 0.6667, 0.3112], ["N", 0.8333, 1.0, 0.3112], ["N", 0.6667, 0.1667, 0.3112], ["N", 0.8333, 0.5, 0.3112], ["N", 0.0, 0.8333, 0.3112], ["N", 1.0, 0.3333, 0.3112], ["H", 0.3333, 1.0, 0.2926], ["H", 0.1667, 0.1667, 0.2926], ["H", 0.3333, 0.5, 0.2926], ["H", 0.5, 0.8333, 0.2926], ["H", 0.6667, 0.6667, 0.2926], ["H", 0.6667, 0.1667, 0.2926], ["H", 0.8333, 0.5, 0.2926], ["H", 0.0, 0.8333, 0.2926], ["H", 1.0, 0.3333, 0.2926], ["Ga", 0.9933, 0.4948, 0.0078], ["Ga", 0.1656, 0.8272, 0.9978], ["Ga", 0.9979, 0.9982, 0.9976], ["Ga", 0.1674, 0.3473, 0.9984], ["Ga", 0.3377, 0.6686, 0.0069], ["Ga", 0.3328, 0.1674, 0.0053], ["Ga", 0.5027, 0.4988, 0.9989], ["Ga", 0.6557, 0.8268, 0.9979], ["Ga", 0.4981, 0.0097, 0.0004], ["Ga", 0.6715, 0.3396, 0.9971], ["Ga", 0.8333, 0.673, 0.0001], ["Ga", 0.8301, 0.1597, 0.9978], ["N", 0.1654, 0.6623, 0.0125], ["N", 0.3238, 0.9955, 0.0124], ["N", 0.1659, 0.1747, 0.0098], ["N", 0.3364, 0.5011, 0.0124], ["N", 0.497, 0.8406, 0.0127], ["N", 0.5034, 0.3316, 0.0118], ["N", 0.663, 0.6664, 0.0119], ["N", 0.8289, 0.9933, 0.0104], ["N", 0.6711, 0.1726, 0.011], ["N", 0.832, 0.5046, 0.0126], ["N", 0.0061, 0.8372, 0.0112], ["N", 0.995, 0.3278, 0.0122], ["Ga", 0.1669, 0.6683, 0.049], ["Ga", 0.3321, 0.9981, 0.048], ["Ga", 0.1645, 0.1668, 0.0471], ["Ga", 0.3341, 0.4979, 0.0482], ["Ga", 0.5029, 0.8366, 0.0483], ["Ga", 0.5024, 0.3345, 0.0476], ["Ga", 0.6662, 0.6674, 0.0471], ["Ga", 0.8325, 0.9986, 0.0463], ["Ga", 0.6685, 0.1686, 0.0466], ["Ga", 0.83, 0.5004, 0.0483], ["Ga", 0.0011, 0.8344, 0.0467], ["Ga", 0.9988, 0.3295, 0.0481], ["N", 0.0, 0.5, 0.0592], ["N", 0.1667, 0.8333, 0.0592], ["N", 0.0, 0.0, 0.0592], ["N", 0.1667, 0.3333, 0.0592], ["N", 0.3333, 0.6667, 0.0592], ["N", 0.3333, 0.1667, 0.0592], ["N", 0.5, 0.5, 0.0592], ["N", 0.6667, 0.8333, 0.0592], ["N", 0.5, 0.0, 0.0592], ["N", 0.6667, 0.3333, 0.0592], ["N", 0.8333, 0.6667, 0.0592], ["N", 0.8333, 0.1667, 0.0592], ["Ga", 0.0, 0.5, 0.0949], ["Ga", 0.1667, 0.8333, 0.0949], ["Ga", 0.0, 0.0, 0.0949], ["Ga", 0.1667, 0.3333, 0.0949], ["Ga", 0.3333, 0.6667, 0.0949], ["Ga", 0.3333, 0.1667, 0.0949], ["Ga", 0.5, 0.5, 0.0949], ["Ga", 0.6667, 0.8333, 0.0949], ["Ga", 0.5, 0.0, 0.0949], ["Ga", 0.6667, 0.3333, 0.0949], ["Ga", 0.8333, 0.6667, 0.0949], ["Ga", 0.8333, 0.1667, 0.0949], ["N", 0.1667, 0.6667, 0.1066], ["N", 0.3333, 1.0, 0.1066], ["N", 0.1667, 0.1667, 0.1066], ["N", 0.3333, 0.5, 0.1066], ["N", 0.5, 0.8333, 0.1066], ["N", 0.5, 0.3333, 0.1066], ["N", 0.6667, 0.6667, 0.1066], ["N", 0.8333, 1.0, 0.1066], ["N", 0.6667, 0.1667, 0.1066], ["N", 0.8333, 0.5, 0.1066], ["N", 0.0, 0.8333, 0.1066], ["N", 1.0, 0.3333, 0.1066], ["Ga", 0.1667, 0.6667, 0.1424], ["Ga", 0.3333, 1.0, 0.1424], ["Ga", 0.1667, 0.1667, 0.1424], ["Ga", 0.3333, 0.5, 0.1424], ["Ga", 0.5, 0.8333, 0.1424], ["Ga", 0.5, 0.3333, 0.1424], ["Ga", 0.6667, 0.6667, 0.1424], ["Ga", 0.8333, 1.0, 0.1424], ["Ga", 0.6667, 0.1667, 0.1424], ["Ga", 0.8333, 0.5, 0.1424], ["Ga", 0.0, 0.8333, 0.1424], ["Ga", 1.0, 0.3333, 0.1424], ["N", 0.0, 0.5, 0.1541], ["N", 0.1667, 0.8333, 0.1541], ["N", 0.0, 0.0, 0.1541], ["N", 0.1667, 0.3333, 0.1541], ["N", 0.3333, 0.6667, 0.1541], ["N", 0.3333, 0.1667, 0.1541], ["N", 0.5, 0.5, 0.1541], ["N", 0.6667, 0.8333, 0.1541], ["N", 0.5, 0.0, 0.1541], ["N", 0.6667, 0.3333, 0.1541], ["N", 0.8333, 0.6667, 0.1541], ["N", 0.8333, 0.1667, 0.1541], ["Ga", 0.0, 0.5, 0.1899], ["Ga", 0.1667, 0.8333, 0.1899], ["Ga", 0.0, 0.0, 0.1899], ["Ga", 0.1667, 0.3333, 0.1899], ["Ga", 0.3333, 0.6667, 0.1899], ["Ga", 0.3333, 0.1667, 0.1899], ["Ga", 0.5, 0.5, 0.1899], ["Ga", 0.6667, 0.8333, 0.1899], ["Ga", 0.5, 0.0, 0.1899], ["Ga", 0.6667, 0.3333, 0.1899], ["Ga", 0.8333, 0.6667, 0.1899], ["Ga", 0.8333, 0.1667, 0.1899], ["N", 0.1667, 0.6667, 0.2016], ["N", 0.3333, 1.0, 0.2016], ["N", 0.1667, 0.1667, 0.2016], ["N", 0.3333, 0.5, 0.2016], ["N", 0.5, 0.8333, 0.2016], ["N", 0.5, 0.3333, 0.2016], ["N", 0.6667, 0.6667, 0.2016], ["N", 0.8333, 1.0, 0.2016], ["N", 0.6667, 0.1667, 0.2016], ["N", 0.8333, 0.5, 0.2016], ["N", 0.0, 0.8333, 0.2016], ["N", 1.0, 0.3333, 0.2016], ["H", 0.3333, 1.0, 0.2202], ["H", 0.1667, 0.1667, 0.2202], ["H", 0.3333, 0.5, 0.2202], ["H", 0.5, 0.8333, 0.2202], ["H", 0.6667, 0.6667, 0.2202], ["H", 0.6667, 0.1667, 0.2202], ["H", 0.8333, 0.5, 0.2202], ["H", 0.0, 0.8333, 0.2202], ["H", 1.0, 0.3333, 0.2202], ["O", 0.4488, 0.7276, 0.7061], ["O", 0.3579, 0.1644, 0.6415], ["O", 0.1597, 0.4082, 0.9672], ["Ca", 0.5577, 0.9291, 0.6156], ["O", 0.8163, 0.6599, 0.7067], ["O", 0.996, 0.1001, 0.6396], ["Ca", 0.4269, 0.8503, 0.9473], ["Ca", 0.1863, 0.0136, 0.7694], ["O", 0.2479, 0.5972, 0.5464], ["Ca", 0.7457, 0.423, 0.7222], ["Ca", 0.6806, 0.7698, 0.713], ["O", 0.3502, 0.5311, 0.7597], ["Ca", 0.0502, 0.1978, 0.9443], ["O", 0.4402, 0.3455, 0.5912], ["Ca", 0.6923, 0.5684, 0.6713], ["O", 0.4603, 0.0536, 0.5957], ["Ca", 0.7283, 0.0672, 0.8893], ["O", 0.4875, 0.4668, 0.9671], ["Ca", 0.8921, 0.2088, 0.6169], ["O", 0.5902, 0.8039, 0.9667], ["Ca", 0.8521, 0.9859, 0.77], ["O", 0.8356, 0.7681, 0.853], ["O", 0.2803, 0.2171, 0.753], ["Ca", 0.6779, 0.5473, 0.9433], ["O", 0.1154, 0.6587, 0.5968], ["O", 0.2052, 0.3674, 0.7051], ["O", 0.8869, 0.1635, 0.8588], ["Ca", 0.8085, 0.1821, 0.8215], ["O", 0.678, 0.2333, 0.749], ["Ca", 0.1488, 0.2341, 0.6702], ["O", 0.7113, 0.3779, 0.9647], ["Ca", 0.7368, 0.1256, 0.7215], ["Ca", 0.8798, 0.3442, 0.7727], ["O", 0.2131, 0.8933, 0.547], ["O", 0.2196, 0.254, 0.8605], ["Ca", 0.6767, 0.1607, 0.5686], ["Ca", 0.0513, 0.1543, 0.8296], ["Ca", 0.6661, 0.4954, 0.5689], ["O", 0.2972, 0.6459, 0.9265], ["O", 0.2214, 0.2854, 0.5451], ["Ca", 0.4029, 0.4214, 0.8389], ["Ca", 0.0111, 0.8299, 0.9455], ["O", 0.4766, 0.0386, 0.9689], ["Ca", 0.6631, 0.176, 0.9484], ["Ca", 0.0164, 0.1505, 0.5661], ["O", 0.5942, 0.2843, 0.5472], ["O", 0.501, 0.413, 0.6916], ["O", 0.7934, 0.6543, 0.794], ["Ca", 0.0532, 0.4262, 0.7223], ["O", 0.8602, 0.3244, 0.7007], ["Ca", 0.8614, 0.664, 0.7548], ["O", 0.6435, 0.749, 0.6692], ["Ca", 0.0207, 0.4583, 0.5711], ["O", 0.9286, 0.9419, 0.5464], ["Ca", 0.0717, 0.2659, 0.8854], ["Ca", 0.344, 0.4788, 0.5701], ["O", 0.4686, 0.6279, 0.8549], ["Ca", 0.9977, 0.8742, 0.7065], ["Ca", 0.4905, 0.8861, 0.6749], ["Ca", 0.3923, 0.5415, 0.6794], ["Ca", 0.4246, 0.7377, 0.7451], ["O", 0.861, 0.74, 0.9144], ["Ca", 0.6941, 0.4671, 0.8225], ["O", 0.1015, 0.0344, 0.8025], ["Ca", 0.8115, 0.9746, 0.6648], ["O", 0.8289, 0.7023, 0.5973], ["Ca", 0.1176, 0.5678, 0.9493], ["O", 0.8816, 0.231, 0.547], ["Ca", 0.3903, 0.3158, 0.8903], ["Ca", 0.9166, 0.9268, 0.6106], ["Ca", 0.4055, 0.4093, 0.7299], ["Ca", 0.0872, 0.15, 0.7251], ["Ca", 0.3552, 0.4823, 0.9394], ["O", 0.6215, 0.4858, 0.7494], ["O", 0.8607, 0.9935, 0.7047], ["O", 0.7061, 0.0747, 0.6453], ["Ca", 0.1885, 0.3285, 0.7767], ["O", 0.839, 0.693, 0.9678], ["Ca", 0.8901, 0.5571, 0.6153], ["O", 0.6002, 0.9957, 0.9233], ["O", 0.1675, 0.7748, 0.9656], ["Ca", 0.5573, 0.298, 0.7739], ["O", 0.136, 0.0284, 0.5939], ["Ca", 0.9009, 0.9057, 0.8871], ["O", 0.7315, 0.4294, 0.6457], ["O", 0.0123, 0.0078, 0.9644], ["Ca", 0.2384, 0.2568, 0.6175], ["O", 0.9552, 0.5279, 0.7467], ["O", 0.5235, 0.529, 0.9105], ["O", 0.4919, 0.4139, 0.8033], ["Ca", 0.9177, 0.8375, 0.8157], ["O", 0.2204, 0.2979, 0.9164], ["O", 0.915, 0.0895, 0.9112], ["O", 0.5437, 0.9478, 0.547], ["O", 0.1102, 0.3451, 0.5932], ["Ca", 0.3249, 0.799, 0.5691], ["Ca", 0.4618, 0.6856, 0.8931], ["Ca", 0.728, 0.2531, 0.6681], ["O", 0.573, 0.4022, 0.8616], ["Ca", 0.0073, 0.808, 0.5679], ["O", 0.5538, 0.0941, 0.6918], ["O", 0.4524, 0.7217, 0.5915], ["O", 0.8084, 0.3505, 0.5953], ["O", 0.6479, 0.8163, 0.7537], ["O", 0.5448, 0.5793, 0.547], ["Ca", 0.2747, 0.9576, 0.6224], ["Ca", 0.5723, 0.6012, 0.778], ["Ca", 0.6924, 0.6049, 0.881], ["Ca", 0.6459, 0.8178, 0.5668], ["Ca", 0.7584, 0.937, 0.9403], ["O", 0.8369, 0.1515, 0.9645], ["O", 0.0206, 0.2943, 0.8042], ["O", 0.7994, 0.9663, 0.812], ["O", 0.7819, 0.0104, 0.5928], ["O", 0.9734, 0.2252, 0.7501], ["Ca", 0.2692, 0.6092, 0.6208], ["O", 0.3629, 0.8236, 0.6404], ["O", 0.1764, 0.0753, 0.6937], ["Ca", 0.5545, 0.2765, 0.6185], ["O", 0.2634, 0.4321, 0.6461], ["Ca", 0.3465, 0.141, 0.5689], ["Ca", 0.664, 0.8173, 0.8433], ["Ca", 0.401, 0.1753, 0.6825], ["O", 0.7212, 0.3062, 0.8036], ["O", 0.9953, 0.9096, 0.7476], ["O", 0.8639, 0.6172, 0.5458], ["O", 0.6774, 0.8528, 0.8839]]}, "structure_after_r2scan": {"lattice_angstrom": [[9.567, 5.524, 0.0], [-9.567, 5.524, 0.0], [0.0, 0.0, 54.712]], "sites_fractional": [["Ga", 0.0004, 0.4995, 0.5076], ["Ga", 0.1741, 0.8444, 0.5147], ["Ga", 0.9883, 0.9867, 0.5146], ["Ga", 0.1773, 0.3268, 0.5145], ["Ga", 0.3189, 0.6529, 0.515], ["Ga", 0.3334, 0.168, 0.5073], ["Ga", 0.5069, 0.5128, 0.5151], ["Ga", 0.666, 0.8328, 0.5078], ["Ga", 0.5076, 0.9933, 0.5148], ["Ga", 0.654, 0.3214, 0.5144], ["Ga", 0.8418, 0.6595, 0.5149], ["Ga", 0.8398, 0.1776, 0.5147], ["N", 0.165, 0.6724, 0.501], ["N", 0.3449, 0.0044, 0.5011], ["N", 0.1583, 0.1532, 0.5005], ["N", 0.3357, 0.4981, 0.5016], ["N", 0.4913, 0.8197, 0.5011], ["N", 0.4985, 0.3409, 0.5011], ["N", 0.6783, 0.6701, 0.5012], ["N", 0.8315, 0.0051, 0.5013], ["N", 0.6681, 0.1639, 0.5016], ["N", 0.8259, 0.4867, 0.5008], ["N", 0.0017, 0.8296, 0.5016], ["N", 0.0124, 0.3365, 0.5012], ["Ga", 0.1681, 0.6692, 0.4653], ["Ga", 0.335, 0.9991, 0.4654], ["Ga", 0.1639, 0.1648, 0.4651], ["Ga", 0.3339, 0.5, 0.4663], ["Ga", 0.4972, 0.8314, 0.4654], ["Ga", 0.5015, 0.3363, 0.4653], ["Ga", 0.6684, 0.6657, 0.4655], ["Ga", 0.8346, 0.0024, 0.4655], ["Ga", 0.6669, 0.1663, 0.4663], ["Ga", 0.8309, 0.4983, 0.4653], ["Ga", 0.0003, 0.8328, 0.4663], ["Ga", 0.0018, 0.3323, 0.4654], ["N", 0.0, 0.5, 0.4537], ["N", 0.1667, 0.8333, 0.4537], ["N", 0.0, 0.0, 0.4537], ["N", 0.1667, 0.3333, 0.4537], ["N", 0.3333, 0.6667, 0.4537], ["N", 0.3333, 0.1667, 0.4537], ["N", 0.5, 0.5, 0.4537], ["N", 0.6667, 0.8333, 0.4537], ["N", 0.5, 0.0, 0.4537], ["N", 0.6667, 0.3333, 0.4537], ["N", 0.8333, 0.6667, 0.4537], ["N", 0.8333, 0.1667, 0.4537], ["Ga", 0.0, 0.5, 0.4179], ["Ga", 0.1667, 0.8333, 0.4179], ["Ga", 0.0, 0.0, 0.4179], ["Ga", 0.1667, 0.3333, 0.4179], ["Ga", 0.3333, 0.6667, 0.4179], ["Ga", 0.3333, 0.1667, 0.4179], ["Ga", 0.5, 0.5, 0.4179], ["Ga", 0.6667, 0.8333, 0.4179], ["Ga", 0.5, 0.0, 0.4179], ["Ga", 0.6667, 0.3333, 0.4179], ["Ga", 0.8333, 0.6667, 0.4179], ["Ga", 0.8333, 0.1667, 0.4179], ["N", 0.1667, 0.6667, 0.4062], ["N", 0.3333, 1.0, 0.4062], ["N", 0.1667, 0.1667, 0.4062], ["N", 0.3333, 0.5, 0.4062], ["N", 0.5, 0.8333, 0.4062], ["N", 0.5, 0.3333, 0.4062], ["N", 0.6667, 0.6667, 0.4062], ["N", 0.8333, 1.0, 0.4062], ["N", 0.6667, 0.1667, 0.4062], ["N", 0.8333, 0.5, 0.4062], ["N", 0.0, 0.8333, 0.4062], ["N", 1.0, 0.3333, 0.4062], ["Ga", 0.1667, 0.6667, 0.3704], ["Ga", 0.3333, 1.0, 0.3704], ["Ga", 0.1667, 0.1667, 0.3704], ["Ga", 0.3333, 0.5, 0.3704], ["Ga", 0.5, 0.8333, 0.3704], ["Ga", 0.5, 0.3333, 0.3704], ["Ga", 0.6667, 0.6667, 0.3704], ["Ga", 0.8333, 1.0, 0.3704], ["Ga", 0.6667, 0.1667, 0.3704], ["Ga", 0.8333, 0.5, 0.3704], ["Ga", 0.0, 0.8333, 0.3704], ["Ga", 1.0, 0.3333, 0.3704], ["N", 0.0, 0.5, 0.3587], ["N", 0.1667, 0.8333, 0.3587], ["N", 0.0, 0.0, 0.3587], ["N", 0.1667, 0.3333, 0.3587], ["N", 0.3333, 0.6667, 0.3587], ["N", 0.3333, 0.1667, 0.3587], ["N", 0.5, 0.5, 0.3587], ["N", 0.6667, 0.8333, 0.3587], ["N", 0.5, 0.0, 0.3587], ["N", 0.6667, 0.3333, 0.3587], ["N", 0.8333, 0.6667, 0.3587], ["N", 0.8333, 0.1667, 0.3587], ["Ga", 0.0, 0.5, 0.3229], ["Ga", 0.1667, 0.8333, 0.3229], ["Ga", 0.0, 0.0, 0.3229], ["Ga", 0.1667, 0.3333, 0.3229], ["Ga", 0.3333, 0.6667, 0.3229], ["Ga", 0.3333, 0.1667, 0.3229], ["Ga", 0.5, 0.5, 0.3229], ["Ga", 0.6667, 0.8333, 0.3229], ["Ga", 0.5, 0.0, 0.3229], ["Ga", 0.6667, 0.3333, 0.3229], ["Ga", 0.8333, 0.6667, 0.3229], ["Ga", 0.8333, 0.1667, 0.3229], ["N", 0.1667, 0.6667, 0.3112], ["N", 0.3333, 1.0, 0.3112], ["N", 0.1667, 0.1667, 0.3112], ["N", 0.3333, 0.5, 0.3112], ["N", 0.5, 0.8333, 0.3112], ["N", 0.5, 0.3333, 0.3112], ["N", 0.6667, 0.6667, 0.3112], ["N", 0.8333, 1.0, 0.3112], ["N", 0.6667, 0.1667, 0.3112], ["N", 0.8333, 0.5, 0.3112], ["N", 0.0, 0.8333, 0.3112], ["N", 1.0, 0.3333, 0.3112], ["H", 0.3333, 1.0, 0.2926], ["H", 0.1667, 0.1667, 0.2926], ["H", 0.3333, 0.5, 0.2926], ["H", 0.5, 0.8333, 0.2926], ["H", 0.6667, 0.6667, 0.2926], ["H", 0.6667, 0.1667, 0.2926], ["H", 0.8333, 0.5, 0.2926], ["H", 0.0, 0.8333, 0.2926], ["H", 1.0, 0.3333, 0.2926], ["Ga", 0.9943, 0.495, 0.0077], ["Ga", 0.1656, 0.8304, 0.9979], ["Ga", 0.9999, 0.0028, 0.9976], ["Ga", 0.1674, 0.3494, 0.9984], ["Ga", 0.3364, 0.6686, 0.0066], ["Ga", 0.3331, 0.1692, 0.0045], ["Ga", 0.5002, 0.4989, 0.999], ["Ga", 0.6578, 0.8307, 0.9963], ["Ga", 0.4989, 0.0115, 0.0006], ["Ga", 0.6699, 0.338, 0.9964], ["Ga", 0.8346, 0.6729, 0.9988], ["Ga", 0.8318, 0.1636, 0.9983], ["N", 0.1652, 0.6646, 0.0125], ["N", 0.3244, 0.9978, 0.0124], ["N", 0.1673, 0.1775, 0.0101], ["N", 0.3362, 0.5024, 0.0127], ["N", 0.4981, 0.8409, 0.012], ["N", 0.5035, 0.333, 0.0116], ["N", 0.6645, 0.6684, 0.0108], ["N", 0.8294, 0.995, 0.0103], ["N", 0.671, 0.1739, 0.0114], ["N", 0.8318, 0.5041, 0.0119], ["N", 0.0044, 0.838, 0.0109], ["N", 0.9968, 0.3296, 0.0129], ["Ga", 0.1668, 0.6685, 0.0488], ["Ga", 0.332, 0.9986, 0.0478], ["Ga", 0.1649, 0.1673, 0.0469], ["Ga", 0.334, 0.4981, 0.0481], ["Ga", 0.5032, 0.8368, 0.0478], ["Ga", 0.5023, 0.3344, 0.0473], ["Ga", 0.6666, 0.668, 0.0463], ["Ga", 0.8323, 0.9985, 0.046], ["Ga", 0.6685, 0.169, 0.0466], ["Ga", 0.8296, 0.5004, 0.0477], ["Ga", 0.0005, 0.8343, 0.0464], ["Ga", 0.999, 0.3298, 0.0482], ["N", 0.0, 0.5, 0.0592], ["N", 0.1667, 0.8333, 0.0592], ["N", 0.0, 0.0, 0.0592], ["N", 0.1667, 0.3333, 0.0592], ["N", 0.3333, 0.6667, 0.0592], ["N", 0.3333, 0.1667, 0.0592], ["N", 0.5, 0.5, 0.0592], ["N", 0.6667, 0.8333, 0.0592], ["N", 0.5, 0.0, 0.0592], ["N", 0.6667, 0.3333, 0.0592], ["N", 0.8333, 0.6667, 0.0592], ["N", 0.8333, 0.1667, 0.0592], ["Ga", 0.0, 0.5, 0.0949], ["Ga", 0.1667, 0.8333, 0.0949], ["Ga", 0.0, 0.0, 0.0949], ["Ga", 0.1667, 0.3333, 0.0949], ["Ga", 0.3333, 0.6667, 0.0949], ["Ga", 0.3333, 0.1667, 0.0949], ["Ga", 0.5, 0.5, 0.0949], ["Ga", 0.6667, 0.8333, 0.0949], ["Ga", 0.5, 0.0, 0.0949], ["Ga", 0.6667, 0.3333, 0.0949], ["Ga", 0.8333, 0.6667, 0.0949], ["Ga", 0.8333, 0.1667, 0.0949], ["N", 0.1667, 0.6667, 0.1066], ["N", 0.3333, 1.0, 0.1066], ["N", 0.1667, 0.1667, 0.1066], ["N", 0.3333, 0.5, 0.1066], ["N", 0.5, 0.8333, 0.1066], ["N", 0.5, 0.3333, 0.1066], ["N", 0.6667, 0.6667, 0.1066], ["N", 0.8333, 1.0, 0.1066], ["N", 0.6667, 0.1667, 0.1066], ["N", 0.8333, 0.5, 0.1066], ["N", 0.0, 0.8333, 0.1066], ["N", 1.0, 0.3333, 0.1066], ["Ga", 0.1667, 0.6667, 0.1424], ["Ga", 0.3333, 1.0, 0.1424], ["Ga", 0.1667, 0.1667, 0.1424], ["Ga", 0.3333, 0.5, 0.1424], ["Ga", 0.5, 0.8333, 0.1424], ["Ga", 0.5, 0.3333, 0.1424], ["Ga", 0.6667, 0.6667, 0.1424], ["Ga", 0.8333, 1.0, 0.1424], ["Ga", 0.6667, 0.1667, 0.1424], ["Ga", 0.8333, 0.5, 0.1424], ["Ga", 0.0, 0.8333, 0.1424], ["Ga", 1.0, 0.3333, 0.1424], ["N", 0.0, 0.5, 0.1541], ["N", 0.1667, 0.8333, 0.1541], ["N", 0.0, 0.0, 0.1541], ["N", 0.1667, 0.3333, 0.1541], ["N", 0.3333, 0.6667, 0.1541], ["N", 0.3333, 0.1667, 0.1541], ["N", 0.5, 0.5, 0.1541], ["N", 0.6667, 0.8333, 0.1541], ["N", 0.5, 0.0, 0.1541], ["N", 0.6667, 0.3333, 0.1541], ["N", 0.8333, 0.6667, 0.1541], ["N", 0.8333, 0.1667, 0.1541], ["Ga", 0.0, 0.5, 0.1899], ["Ga", 0.1667, 0.8333, 0.1899], ["Ga", 0.0, 0.0, 0.1899], ["Ga", 0.1667, 0.3333, 0.1899], ["Ga", 0.3333, 0.6667, 0.1899], ["Ga", 0.3333, 0.1667, 0.1899], ["Ga", 0.5, 0.5, 0.1899], ["Ga", 0.6667, 0.8333, 0.1899], ["Ga", 0.5, 0.0, 0.1899], ["Ga", 0.6667, 0.3333, 0.1899], ["Ga", 0.8333, 0.6667, 0.1899], ["Ga", 0.8333, 0.1667, 0.1899], ["N", 0.1667, 0.6667, 0.2016], ["N", 0.3333, 1.0, 0.2016], ["N", 0.1667, 0.1667, 0.2016], ["N", 0.3333, 0.5, 0.2016], ["N", 0.5, 0.8333, 0.2016], ["N", 0.5, 0.3333, 0.2016], ["N", 0.6667, 0.6667, 0.2016], ["N", 0.8333, 1.0, 0.2016], ["N", 0.6667, 0.1667, 0.2016], ["N", 0.8333, 0.5, 0.2016], ["N", 0.0, 0.8333, 0.2016], ["N", 1.0, 0.3333, 0.2016], ["H", 0.3333, 1.0, 0.2202], ["H", 0.1667, 0.1667, 0.2202], ["H", 0.3333, 0.5, 0.2202], ["H", 0.5, 0.8333, 0.2202], ["H", 0.6667, 0.6667, 0.2202], ["H", 0.6667, 0.1667, 0.2202], ["H", 0.8333, 0.5, 0.2202], ["H", 0.0, 0.8333, 0.2202], ["H", 1.0, 0.3333, 0.2202], ["O", 0.427, 0.7464, 0.7057], ["O", 0.3561, 0.1759, 0.6407], ["O", 0.1577, 0.4178, 0.968], ["Ca", 0.5534, 0.9351, 0.6163], ["O", 0.7993, 0.6965, 0.703], ["O", 0.9873, 0.1217, 0.6392], ["Ca", 0.4156, 0.8519, 0.9483], ["Ca", 0.1724, 0.0568, 0.7675], ["O", 0.248, 0.6057, 0.5462], ["Ca", 0.725, 0.4658, 0.7201], ["Ca", 0.6641, 0.8017, 0.7121], ["O", 0.3337, 0.5741, 0.759], ["Ca", 0.0387, 0.202, 0.9441], ["O", 0.436, 0.3497, 0.5904], ["Ca", 0.67, 0.5987, 0.6685], ["O", 0.455, 0.0546, 0.5945], ["Ca", 0.7158, 0.0845, 0.8893], ["O", 0.4735, 0.4648, 0.9671], ["Ca", 0.8885, 0.2271, 0.6162], ["O", 0.5981, 0.8116, 0.9648], ["Ca", 0.8378, 0.0261, 0.769], ["O", 0.8403, 0.8195, 0.8521], ["O", 0.2613, 0.2606, 0.752], ["Ca", 0.6603, 0.5381, 0.9448], ["O", 0.0995, 0.6732, 0.596], ["O", 0.1826, 0.4005, 0.7037], ["O", 0.868, 0.1778, 0.8584], ["Ca", 0.7872, 0.2168, 0.8205], ["O", 0.6553, 0.278, 0.7477], ["Ca", 0.1291, 0.2602, 0.6701], ["O", 0.6968, 0.3683, 0.9637], ["Ca", 0.7137, 0.1624, 0.7214], ["Ca", 0.8556, 0.3809, 0.7713], ["O", 0.2116, 0.9001, 0.5466], ["O", 0.2087, 0.3091, 0.8587], ["Ca", 0.6687, 0.158, 0.5681], ["Ca", 0.0383, 0.1984, 0.828], ["Ca", 0.6608, 0.4811, 0.5679], ["O", 0.2795, 0.6521, 0.9267], ["O", 0.2176, 0.2882, 0.5451], ["Ca", 0.3895, 0.4869, 0.8373], ["Ca", 0.0133, 0.8421, 0.9451], ["O", 0.481, 0.0439, 0.9692], ["Ca", 0.6669, 0.1689, 0.9477], ["Ca", 0.0102, 0.1587, 0.5661], ["O", 0.5859, 0.2797, 0.5458], ["O", 0.4853, 0.4441, 0.6905], ["O", 0.7762, 0.6963, 0.793], ["Ca", 0.0304, 0.4613, 0.7207], ["O", 0.8361, 0.3597, 0.6999], ["Ca", 0.8472, 0.703, 0.7544], ["O", 0.6192, 0.7839, 0.6668], ["Ca", 0.012, 0.475, 0.5707], ["O", 0.9328, 0.9488, 0.5464], ["Ca", 0.0592, 0.303, 0.8854], ["Ca", 0.3393, 0.4844, 0.5698], ["O", 0.4558, 0.691, 0.8551], ["Ca", 0.9833, 0.9088, 0.7054], ["Ca", 0.4718, 0.9026, 0.6749], ["Ca", 0.3709, 0.5669, 0.678], ["Ca", 0.4063, 0.778, 0.7438], ["O", 0.8707, 0.8044, 0.9138], ["Ca", 0.6761, 0.5101, 0.821], ["O", 0.0789, 0.0811, 0.7994], ["Ca", 0.7955, 0.0051, 0.6637], ["O", 0.8116, 0.7261, 0.5952], ["Ca", 0.1037, 0.5702, 0.9503], ["O", 0.8764, 0.2372, 0.5465], ["Ca", 0.3835, 0.3646, 0.8873], ["Ca", 0.9227, 0.9481, 0.612], ["Ca", 0.3861, 0.4522, 0.7287], ["Ca", 0.0667, 0.1853, 0.724], ["Ca", 0.3463, 0.4945, 0.9392], ["O", 0.6067, 0.5361, 0.7477], ["O", 0.8488, 0.0254, 0.7029], ["O", 0.7007, 0.1127, 0.6425], ["Ca", 0.1666, 0.3693, 0.7751], ["O", 0.8441, 0.6813, 0.9661], ["Ca", 0.8738, 0.5761, 0.6142], ["O", 0.5697, 0.9834, 0.9207], ["O", 0.171, 0.7837, 0.9656], ["Ca", 0.5376, 0.3452, 0.7724], ["O", 0.134, 0.0377, 0.5943], ["Ca", 0.9195, 0.9611, 0.8842], ["O", 0.7171, 0.4571, 0.644], ["O", 0.027, 0.02, 0.9648], ["Ca", 0.2395, 0.2714, 0.618], ["O", 0.9341, 0.5643, 0.7452], ["O", 0.5246, 0.5659, 0.9116], ["O", 0.4759, 0.4653, 0.8024], ["Ca", 0.906, 0.8805, 0.8138], ["O", 0.2089, 0.3181, 0.9148], ["O", 0.8991, 0.1232, 0.9113], ["O", 0.5377, 0.9569, 0.546], ["O", 0.1042, 0.3602, 0.592], ["Ca", 0.3364, 0.815, 0.5683], ["Ca", 0.4519, 0.7274, 0.8941], ["Ca", 0.7096, 0.2798, 0.6672], ["O", 0.5597, 0.4691, 0.8594], ["Ca", 0.0092, 0.8151, 0.5686], ["O", 0.5378, 0.1143, 0.6909], ["O", 0.4497, 0.7255, 0.592], ["O", 0.7906, 0.3726, 0.5928], ["O", 0.6312, 0.8633, 0.7518], ["O", 0.5441, 0.5764, 0.547], ["Ca", 0.2725, 0.9682, 0.6218], ["Ca", 0.5574, 0.6498, 0.7767], ["Ca", 0.6945, 0.6609, 0.8816], ["Ca", 0.6636, 0.7963, 0.5734], ["Ca", 0.7357, 0.9017, 0.9306], ["O", 0.8455, 0.1709, 0.9656], ["O", 0.9963, 0.3316, 0.8033], ["O", 0.778, 0.0017, 0.8109], ["O", 0.7833, 0.0214, 0.5932], ["O", 0.9499, 0.2614, 0.7487], ["Ca", 0.2581, 0.6192, 0.6196], ["O", 0.3526, 0.8318, 0.6394], ["O", 0.164, 0.1094, 0.6933], ["Ca", 0.5523, 0.2837, 0.6177], ["O", 0.2517, 0.4464, 0.6446], ["Ca", 0.3382, 0.1445, 0.569], ["Ca", 0.6638, 0.8657, 0.8439], ["Ca", 0.387, 0.2015, 0.6822], ["O", 0.6996, 0.343, 0.8031], ["O", 0.9798, 0.9456, 0.7465], ["O", 0.8689, 0.6183, 0.546], ["O", 0.6834, 0.8731, 0.8867]]}, "definitions": "The barrier for holes is the channel's valence edge less the insulator's, and that for electrons is the insulator's conduction edge less the channel's. By our own rule, the glass's valence edge passes over one filled level for every 20 anions, which in oxides usually puts it 0.2 to 0.7 eV under the highest, and with nitrogen can put it further. Its conduction edge passes over up to as many empty levels that are spread over fewer than ten atoms.", "notes_on_the_results": {"caveats": ["Half or more of this design's stacks partly crystallised, so its mean barriers aren't those of a wholly amorphous insulator."]}, "run_times": ["r²SCAN and HSE06 on the channel's crystal (4 atoms): 11 s on 16 vCPUs (Intel Xeon).", "melt, quench and vibrations of the glass with PET-MAD, 6 runs (112 atoms): 1,870 to 2,284 s each on 4 vCPUs (AMD EPYC).", "r²SCAN relaxation of the glass in the DFT code, 6 runs (112 atoms): 133 to 741 s each on 16 vCPUs (AMD EPYC).", "levels of the glass in the DFT code, once with HSE06 and twice with dielectric-dependent PBE0, 6 runs (112 atoms): 326 to 710 s each on 16 vCPUs (AMD EPYC, Intel Xeon).", "melt and quench of the insulator on the channel with PET-MAD, 10 runs (295 atoms): 620 to 1,533 s each on 16 vCPUs (AMD EPYC, Intel Xeon).", "r²SCAN relaxation of the stack in the DFT code, 10 runs (385 atoms): 475 to 1,328 s each on 16 vCPUs (AMD EPYC, Intel Xeon)."]}